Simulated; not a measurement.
{"formula": "HfBeB", "space_group": "P-6m2", "property": "relaxed structure and formation energy", "method": {"name": "r²SCAN", "program": "dft", "known_error": "On alloys and other crystals with few anions or none in our tests, it missed measured formation enthalpies by 0.05 eV per atom and volumes by 1.5% on average. Its competing phases and elements may have used any of our builds. Put on one zero, their energies agreed within 0.13 meV per atom in nine of ten, but about one magnetic run in fifty ended in another state."}, "notes": ["A learned potential took the relaxation's first steps, and DFT finished it. No distortion of lower symmetry was looked for, except any that an order of spins or orbitals brings, so the crystal may be unstable against one.", "The values with spin–orbit coupling rest on a further run, with no atom moved. All the others leave it out.", "The hull is built from a list of measured and predicted phases of these elements, in the same method. Most of those were relaxed by a learned potential and then loosely by DFT, which in a few left the potential's cell as it was.", "In our tests the cohesive energies of 22 transition metals missed by 0.4 eV per atom on average, and a compound carries its elements' errors in proportion.", "The states at the Fermi level are averaged over about 0.1 eV.", "The formation energy is relative to hcp Hf, hcp Be and α-rhombohedral B.", "Our list of phases has no other structure of this formula, so none was compared."], "structure": {"cell": {"a": 3.371, "c": 3.427}, "sites": [["Hf", "1a", 0, 0, 0], ["Be", "1d", "1/3", "2/3", 0.5], ["B", "1f", "2/3", "1/3", 0.5]], "relaxed_in": "r²SCAN", "before_relaxation": {"source": "a calculated one from the Alexandria database", "space_group": "P-6m2", "cell": {"a": 3.381, "c": 3.429}, "sites": [["Hf", "1a", 0, 0, 0], ["Be", "1d", "1/3", "2/3", 0.5], ["B", "1f", "2/3", "1/3", 0.5]]}}, "values": {"formation_energy_eV_per_atom": -0.655, "energy_above_hull_meV_per_atom": 8, "cohesive_energy_eV_per_atom": 6.11, "band_gap_eV": 0.0, "states_at_fermi_level_per_eV_per_atom": 0.3, "unenhanced_sommerfeld_coefficient_mJ_per_K2_per_mol_of_atoms": 0.71, "density_g_per_cm3": 9.76, "volume_Å3_per_atom": 11.24, "magnetic_order": "none", "formation_energy_with_spin_orbit_eV_per_atom": -0.655, "band_gap_with_spin_orbit_eV": 0.0, "states_at_fermi_level_with_spin_orbit_per_eV_per_atom": 0.31, "dimensions_of_bonding": 3, "is_polar": false, "nearest_neighbours_Å": {"Be–B": 1.95, "Hf–Be": 2.59}, "neighbours": {"Hf": "6 Be at 2.59 Å, 6 B at 2.59 Å and 8 Hf (6 at 3.37 and 2 at 3.43 Å) [HfB₆ trigonal prism]", "Be": "3 B at 1.95 Å and 6 Hf at 2.59 Å [BeB₃ trigonal plane]", "B": "3 Be at 1.95 Å and 6 Hf at 2.59 Å"}, "shortest_distances_of_other_pairs_Å": {"Be–Be": 3.37}, "lowest_mixture_of_other_formulas": [{"formula": "Hf3Be2B4", "space_group": "P-62m", "share_of_atoms": 0.75, "formation_energy_eV_per_atom": -0.817, "structure_is_from": "our own calculations"}, {"formula": "HfBe5", "space_group": "P6/mmm", "share_of_atoms": 0.2, "formation_energy_eV_per_atom": -0.251, "structure_is_from": "the Materials Project"}, {"formula": "Hf", "share_of_atoms": 0.05}], "energy_above_that_mixture_meV_per_atom": 8}, "notes_on_the_results": {"notes": ["The relaxed crystal is itself among the listed phases, one from Alexandria.", "No lower state came from starting with parallel spins."]}, "run_times": {"relaxation_and_ground_state": ["The learned potential PET-MAD, first guess at the structure, which DFT may not use (3 atoms): 9 s on 4 vCPUs (AMD EPYC).", "r²SCAN single point, 4 runs (3 atoms): from 4 s (1,210 k-points, light settings) to 8 s (1,210 k-points, spin-polarised, light settings) on 4 vCPUs, summing to 21 s.", "r²SCAN relaxation, 2 runs (3 atoms, 6 steps): 5 s (11×11×11 k-mesh) and 14 s (7,600 k-points) on 4 vCPUs (AMD EPYC).", "r²SCAN single point with band energies (3 atoms, 12×12×12 k-mesh, bands at 424 k-points): 7 s on 4 vCPUs (Intel Xeon).", "r²SCAN single point with density of states (3 atoms, 17×17×17 k-mesh): 10 s on 4 vCPUs (Intel Xeon).", "r²SCAN+SOC single point with density of states (3 atoms, 17×17×17 k-mesh): 12 s on 16 vCPUs (Intel Xeon).", "Together these used 7.6 vCPU-minutes."]}}